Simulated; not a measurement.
{"material": "A free film of tetragonal (P4₂/nmc) HfO2 with (112) faces, 8 layers of cations thick, at its crystal's own lattice, with 1 × (HCl taken up) on each face of the cell", "series": ["A free film of tetragonal (P4₂/nmc) HfO2 with (112) faces, 8 layers of cations thick, at its crystal's own lattice, with both faces ended alike. What changes is the ending.", "A free film of HfO2 with faces that come from the fluorite cube's {110}, 8 layers of cations thick, at its crystal's own lattice, with 1 × (HCl taken up) on each face of the cell. What changes is the phase and its face.", "A free film of a compound in the phase tetragonal (P4₂/nmc) with (112) faces, 8 layers of cations thick, at its crystal's own lattice, with 1 × (HCl taken up) on each face of the cell. What changes is the compound.", "A free film of tetragonal (P4₂/nmc) HfO2 with (112) faces, 8 layers of cations thick, at its crystal's own lattice, with n × (HCl taken up) on each face of the cell. What changes is the number n."], "method": "Plane-wave PAW DFT in VASP 6.6.1, with static nuclei and a 600 eV cutoff, on a neutral periodic film of Hf16O32Cl2H2 with 14 Å of vacuum and a dipole correction. It was cut from the crystal's r²SCAN+rVV10 structure (indexed on a cell of 3.565, 3.565 and 5.157 Å at 90.0°, 90.0° and 90.0°), with a face of 5.042 × 7.212 Å at 90.0°. Energies are on a 2×1 k-mesh that is shifted off Γ. Levels are on a 2×2 one with Γ, which can miss a band's edge, and so are HSE06's energies, as differences from r²SCAN+rVV10's. One-shot HSE06 is HSE06's energy and levels on r²SCAN+rVV10's orbitals, without self-consistency. There is no vibrational energy, substrate or electrode. The learned potential PET-MAD, with an electrostatic term of ours, relaxed 423 arrangements of a face on 1 cut of the crystal, with the inside held, and then 48 whole films. It also relaxed 18 starts made from the forms that like films take at another thickness or strain, in a smaller cell or in a like compound. This film comes from such a start. With steps from PET-MAD, r²SCAN+rVV10 relaxed 4 structures, and this is the lowest that keeps the phase. The others ended +0.06, -0.32 and -1.27 eV from it. No larger cell was searched, and no other phase unless this film or a like one fell into it. Every atom was free, with no symmetry. The other functionals' values are single points on that structure and on its crystal's. By our own marks, a film keeps its phase if at most a twentieth of its middle layers' bonds break, as few are new, and as vectors they lie within 0.3 Å of the crystal's on average, and keep 40% of the differences between their lengths. A bond that moves by over 1.2 Å counts as broken.", "known_errors": ["We have no measured energy for this sort of ending.", "The crystals' ionisation energies in HSE06, one-shot or self-consistent, against 9 from photoemission on oxides and GaN: 7% off on average (our mark is 10%), and 3 are too large in size; the changes between them are 71% off (mark 50%), and 24 of 27 go the right way. This missed our marks.", "A search with twice the effort, from another seed, found a lower form, by over 0.02 J/m², in 3 of 34 films with an ending or moved ions that keep their phase. The largest gain was 0.09 J/m², or 8% of their mean surface energy.", "The records give the forms so found, but a film with no such start may have missed as much.", "With hydrogen on the faces, the levels depend on which of several nearly tied arrangements is lowest. In 33 of our first 94 watered films with several forms, those within 0.1 eV of each other differed by over 0.5 eV in the vacuum's step, and by up to 1.9 eV, or 30% of an ionisation energy.", "In PBEsol, Quantum ESPRESSO's energies for each area differ from VASP's by 1.1% on average, in 82 of our bare films.", "On average over the 348 of our bare HfO2 films that had both, one-shot HSE06 differs from self-consistent HSE06 by 0.3% in the energy for each area, +0.05 eV (+0.6%) in the ionisation energy and +0.13 eV (+2.5%) in the gap.", "Another code, our DFT code, with its own PAW files, puts the polar, antipolar and tetragonal crystals' r²SCAN+rVV10 energies over the monoclinic's within 2.1 meV per cation of VASP's, and within 3.5%."], "doubts": ["Some of these results are doubtful; see the notes after them."], "thickness_at_the_crystal's_density_nm": 1.44, "r²SCAN+rVV10_phase": "Of the 96 bonds that its middle has as cut, it has broken 2, and it has made 0 new. As vectors they lie 0.24 Å from the crystal's, and have 102% of the differences between their lengths. The coordination there is 6.5. So it keeps its phase. It is only metastable, as another film that was found lies 1.27 eV a cell (79 meV per cation) lower in r²SCAN+rVV10, at the same lattice. Of the 96 bonds that that one's middle has as cut, it has broken 12, and it has made 0 new. As vectors they lie 0.53 Å from the crystal's, and have 120% of the differences between their lengths. The coordination there is 6.8. So it has left its phase, as it was cut. Of the compound's crystals that we calculated, each turned and strained to fit, the nearest to its middle is polar orthorhombic (Pca2₁), with the atoms a root-mean-square 0.07 Å off, and the next is rhombohedral (R3), at 0.29 Å.", "energies": {"about": "The film's energy over that of its crystal and the gases, for the area of its two faces, so it's their mean. The cell takes up 2 HCl, as free molecules at 0 K.", "surface_energy_J_per_m2": {"r²SCAN+rVV10": 0.788, "r²SCAN": 0.571, "PBEsol": 0.537, "LDA": 0.694, "one-shot HSE06": 0.448, "spread_as_percent_of_the_main_value": 43}, "the_compound's_usual_phase": "monoclinic (P2₁/c)", "the_film's_energy_over_that_phase's_crystal_and_the_gases_meV_per_cation": {"r²SCAN+rVV10": 351.3, "r²SCAN": 309.6, "PBEsol": 287.3, "LDA": 311.3, "one-shot HSE06": 282.5}, "its_own_crystal's_part_of_that_meV_per_cation": {"r²SCAN+rVV10": 127.8, "r²SCAN": 147.5, "PBEsol": 134.8, "LDA": 114.6, "one-shot HSE06": 155.5}, "coverage": "2.75 × (HCl taken up) per nm²", "energy_of_the_change_from_the_bare_film_eV": {"for": "each (HCl taken up)", "r²SCAN+rVV10": -2.949, "r²SCAN": -2.866, "PBEsol": -2.647, "LDA": -2.767, "one-shot HSE06": -2.827, "methods_agree_on_the_sign": "yes"}}, "r²SCAN+rVV10_stress": {"about": "The film's stress beyond its crystal's, as the mean of its two faces. It's positive where a face would shrink, and x is along the cell's first axis.", "surface_stress_N_per_m": {"xx": -2.12, "yy": 2.51, "xy": 1.07}}, "levels_eV": {"the_top's_vacuum_over_the_bottom's": {"r²SCAN+rVV10": 0.0, "r²SCAN": 0.0, "PBEsol": 0.0, "LDA": 0.0}, "about_the_edges": "Against the vacuum beside each face. The film's own edges are its last filled and first empty levels, wherever in the film they lie. The crystal's edges are those of the bulk, placed by the mean potential at the middle layers' cations, so they leave out surface states and confinement.", "the_film's_own_edges": {"r²SCAN+rVV10": {"top": {"ionisation_energy": 8.43, "electron_affinity": 3.59}, "bottom": {"ionisation_energy": 8.43, "electron_affinity": 3.59}, "gap": 4.84}, "one-shot HSE06": {"top": {"ionisation_energy": 9.16, "electron_affinity": 3.08}, "bottom": {"ionisation_energy": 9.16, "electron_affinity": 3.08}, "gap": 6.09}}, "the_crystal's_edges": {"r²SCAN+rVV10": {"top": {"ionisation_energy": 8.9, "electron_affinity": 3.73}, "bottom": {"ionisation_energy": 8.9, "electron_affinity": 3.73}, "gap": 5.17}, "one-shot HSE06": {"top": {"ionisation_energy": 9.61, "electron_affinity": 3.26}, "bottom": {"ionisation_energy": 9.61, "electron_affinity": 3.26}, "gap": 6.35}}, "change_in_the_crystal's_ionisation_energy_from_the_bare_film_as_the_faces'_mean": {"r²SCAN+rVV10": 2.64, "one-shot HSE06": 2.64, "methods_agree_on_the_sign": "yes"}}, "r²SCAN+rVV10_structure": {"about": "Coordinations are Hoppe's effective ones, with their weighted bond lengths. An anion's charge is Bader's, with its hydrogens'. A face's anions are those down to 1.2 Å under its outer layer of cations.", "space_group_within_0.05_A": "P-1", "its_cut_leaves_two_like_faces": true, "the_crystal": {"coordination": 6.8, "bond_A": 2.143, "bader_charge_e": 2.67, "anions": ["8 O on 4 cations at 2.21 Å, -1.34 e"]}, "layers_of_cations_from_the_top": {"coordination": [5.6, 6.0, 6.7, 6.3, 6.3, 6.7, 6.0, 5.6], "bond_A": [2.116, 2.097, 2.147, 2.122, 2.122, 2.147, 2.097, 2.116], "bader_charge_e": [2.61, 2.64, 2.68, 2.66, 2.66, 2.68, 2.64, 2.61]}, "spacings_between_them_A": [1.654, 1.886, 1.794, 1.839, 1.794, 1.887, 1.654], "their_changes_from_the_crystal's_percent": [-8.2, 4.6, -0.5, 2.0, -0.5, 4.7, -8.3], "each_face's_anions_and_any_foreign_ones_inside": {"top": ["1 Cl on 1 cation at 2.38 Å, -0.65 e", "3 O on 3 cations at 2.08 Å, -1.29 e", "1 OH on 1 cation at 1.92 Å, -0.62 e"], "bottom": ["1 Cl on 1 cation at 2.38 Å, -0.65 e", "3 O on 3 cations at 2.08 Å, -1.29 e", "1 OH on 1 cation at 1.92 Å, -0.62 e"]}, "cell_A": [[5.042, 0.0, 0.0], [0.0, 7.212, 0.0], [0.0, 0.0, 31.1]], "fractional_positions": {"Cl": "0.8995 0.8512 0.7748; 0.6007 0.0297 0.2252", "H": "0.8348 0.1562 0.7682; 0.6650 0.7250 0.2319", "O": "0.8460 0.2621 0.7493; 0.2791 0.5843 0.7091; 0.8030 0.5764 0.6955; 0.2226 0.0749 0.6953; 0.7402 0.8808 0.6592; 0.7722 0.2852 0.6475; 0.2783 0.3584 0.6421; 0.2469 0.7987 0.6397; 0.7025 0.6060 0.5953; 0.1947 0.0860 0.5934; 0.7014 0.0425 0.5830; 0.1770 0.5611 0.5752; 0.7133 0.3412 0.5374; 0.2390 0.8496 0.5345; 0.2222 0.2888 0.5246; 0.7427 0.7905 0.5238; 0.7559 0.0903 0.4762; 0.2762 0.5918 0.4753; 0.2598 0.0311 0.4655; 0.7851 0.5395 0.4626; 0.3221 0.3196 0.4248; 0.7980 0.8382 0.4170; 0.3047 0.7947 0.4065; 0.7966 0.2748 0.4046; 0.2524 0.0820 0.3603; 0.2209 0.5223 0.3579; 0.7271 0.5955 0.3525; 0.7591 0.0000 0.3408; 0.2767 0.8059 0.3046; 0.6962 0.3044 0.3044; 0.2201 0.2965 0.2909; 0.6537 0.6190 0.2507", "Hf": "0.0355 0.8116 0.7021; 0.0379 0.3473 0.7000; 0.5149 0.5866 0.6533; 0.4660 0.0809 0.6424; 0.9762 0.3227 0.5881; 0.9836 0.8244 0.5864; 0.4781 0.5708 0.5326; 0.4925 0.0748 0.5265; 0.0062 0.8060 0.4735; 0.0208 0.3099 0.4674; 0.5154 0.0562 0.4136; 0.5228 0.5579 0.4119; 0.0332 0.7998 0.3576; 0.9842 0.2940 0.3466; 0.4615 0.5336 0.3000; 0.4636 0.0691 0.2978"}}, "notes_on_the_results": {"doubts": ["Any faces with which it leaves its phase are passed over, so its faces needn't be those that it has at other thicknesses.", "The bare film that its change counts from is only metastable, 0.30 J/m² over one that has left the phase, in r²SCAN+rVV10.", "No barrier towards the lower film was calculated, so this one may only rest on a shoulder on the way there."]}, "run_times": ["a crystal's r²SCAN+rVV10 relaxation in VASP, with steps from PET-MAD, 6 runs (12 atoms): 264 to 519 s each on 8 vCPUs (AMD EPYC).", "a search of the faces with the learned potential PET-MAD, 5 runs (48 to 52 atoms): 199 to 522 s each on 16 vCPUs (AMD EPYC, Intel Xeon).", "a film's r²SCAN+rVV10 relaxation in VASP, with steps from PET-MAD, 16 runs (48 to 52 atoms): 359 to 2,287 s each on 16 vCPUs (AMD EPYC, Intel Xeon).", "relaxations with the learned potential PET-MAD, 6 runs (48 to 52 atoms): 54 to 169 s each on 8 vCPUs (AMD EPYC, Intel Xeon).", "a film's single points in VASP, in r²SCAN+rVV10, r²SCAN, PBEsol and the LDA, with Bader's charges by critic2, 2 runs (48 to 52 atoms): 530 to 702 s each on 16 vCPUs (AMD EPYC, Intel Xeon).", "a film's one-shot HSE06 single point in VASP, after one in r²SCAN+rVV10, 2 runs (48 to 52 atoms): 743 to 748 s each on 16 vCPUs (AMD EPYC, Intel Xeon).", "a crystal's single points in VASP, in r²SCAN+rVV10, r²SCAN, PBEsol and the LDA, with Bader's charges by critic2, 2 runs (12 atoms): 172 to 288 s each on 8 vCPUs (AMD EPYC, Intel Xeon).", "a crystal's one-shot HSE06 single point in VASP, after one in r²SCAN+rVV10, 3 runs (12 atoms): 135 to 157 s each on 8 vCPUs (AMD EPYC).", "a crystal's r²SCAN+rVV10 relaxation in VASP, with steps from PET-MAD, 3 runs (12 to 24 atoms): 415 to 482 s each on 16 vCPUs (AMD EPYC).", "a crystal's single points in VASP, in r²SCAN+rVV10, r²SCAN, PBEsol and the LDA, with Bader's charges by critic2 (12 atoms): 176 s on 16 vCPUs (AMD EPYC).", "a film's HSE06 single point in VASP, after one in r²SCAN+rVV10 (48 atoms): 4,043 s on 32 vCPUs (AMD EPYC).", "a crystal's HSE06 single point in VASP, after one in r²SCAN+rVV10 (12 atoms): 984 s on 32 vCPUs (AMD EPYC).", "a molecule's r²SCAN+rVV10 relaxation in VASP, and its single points in the other functionals (2 atoms): 239 s on 16 vCPUs (AMD EPYC)."]}